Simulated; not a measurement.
{"fragment": "O", "formula": "O", "covered_by": "chd*, 3 in the cell, or 1.9 a nm²", "abbreviations": {"chd": "1,3-cyclohexadiene, C6H8"}, "face": "Ru(0001)", "about": "Part of a network of reactions for the thermal atomic layer deposition of Ru on itself. The slab was cut from the crystal at rev-vdW-DF2's lattice (a = 2.711, c = 4.276 Å), and is 6.4 Å thick, with its lowest 50% of atoms held. In rev-vdW-DF2's tests of this slab with Cl, CO and an adatom, a finer k-mesh than the energies' moved an energy of adsorption by up to 0.01 eV (0.5%), a wider cell (where the site was the same) by 0.01 eV (0.6%), and more held layers by 0.07 eV (3.3%), where the percentages are of those energies' mean size.", "method": "Plane-wave PAW DFT in our DFT code. rev-vdW-DF2 made the structures and vibrations, from starts that learned potentials proposed, and r²SCAN+rVV10, optB88-vdW and RPBE are single points on those structures. optB88-vdW is close kin to rev-vdW-DF2, so their agreement shows little. RPBE has no dispersion, so it binds large fragments too weakly, to the slab and to each other. A star marks what is adsorbed. Energies are electronic, with no zero-point energy unless they say so. PET-MAD ran with D3 dispersion. The slab is Ru100, with its lowest 50 atoms held, in a cell of 1.59 nm² by 22.5 Å, with a dipole correction. Its k-mesh is 2×2 shifted for structures and 3×3 shifted for energies, which are extrapolated from a Gaussian smearing of 0.2 eV. Each energy had a search for lower electronic states. rev-vdW-DF2's also tested for a magnet, and the other methods have spin only where it found one. In a bond or a structure the slab's atoms are marked (s) and the layer's (l), and z is from the slab's highest atom under the layer alone. Atoms count as bonded within 1.22 times the sum of their covalent radii plus 0.1 Å, and hollows of different stacking aren't told apart. Wavenumbers are with the slab held still, so by the reduced mass the stretch of a bond to one of its atoms is too low, by up to about half where that atom is much the lighter. The layer is held still too, so the stretch of a heavy atom's bond to one of its light atoms can be several times too low. The layer's copies are spectators, and whatever the equation names is added to them. Every structure has that same count, which stay whole on the slab but are arranged anew, and its energy is taken against the layer alone, as its own search arranged it, which needn't be the lowest way. What is added can squeeze the spectators into the rest of a small cell, which can cost more than on a wide face at this coverage. Only a metal atom that is added, bare or in a complex, may bond to spectators, and not if one of its ligands is their like. Any other bond to one counts as another species, and so as another step. Whether such a layer would form, or last at a process's temperature, isn't tested here.", "the_layer_alone_in_rev-vdW-DF2": {"copies_by_their_bonds": {"C to 1 Ru (×3); C to 2 Ru; H to 1 Ru": 3}}, "known_errors": ["Against 9 binding energies of H, O and small molecules on Ru, Rh and Ir, derived from measurements, the mean absolute error was 0.33 eV (29% of the mean size) in rev-vdW-DF2, 0.49 (43%) in r²SCAN+rVV10, 0.33 (29%) in optB88-vdW and 0.29 (25%) in RPBE. In rev-vdW-DF2, all of them were too strong. RPBE's error is mostly that of NH₃ and two alkanes, which it binds too weakly or not at all. In rev-vdW-DF2, 7 differences between them of over 0.2 eV (0.61 on average) were 25% off, and 100% had the right sign. So rev-vdW-DF2 missed our pass mark (0.2 eV and 25%, with differences under 50% off and 85% right in sign). Trends between faces are barely tested. No measured case had a halogen, a precursor or a large ligand, or was on Mo or a compound.", "That check is of clean faces. Among spectators only two values were checked, water's binding among O on Ru and CO's barrier to burning among O on Rh (with 0.44 of a layer, against the measured 0.5), and the mean absolute error was 0.18 eV (20% of the mean size) in rev-vdW-DF2, 0.33 (37%) in r²SCAN+rVV10, 0.18 (21%) in optB88-vdW and 0.27 (30%) in RPBE. These are too few for a pass.", "A lower arrangement may exist. A fragment that is no step's reactant has seldom had such a start.", "Of 161 random states and tops on covered faces, a search twice as long from another seed found one lower by over 0.1 eV for 29 (18%), by 1.12 eV at most, and only a higher one for 25. It found one for 1 of the 2 that had none.", "In 14 random cases with no spin in the narrower cells, VASP's r²SCAN+rVV10 gave the saddles' heights over their two ends within 0.008 eV of this program's on average (1.0% of their mean size), and 0.04 eV at worst."], "search": "The learned potential PET-MAD relaxed 56 starts, and then 32 changes to the lowest. Another learned potential relaxed the lowest again. DFT relaxed 5 of the proposed structures.", "reaction": "H2O(g) → O* + H2(g)", "its_energy_eV": {"covered": {"rev-vdW-DF2": -0.74, "r²SCAN+rVV10": -0.75, "optB88-vdW": -0.81, "RPBE": -0.2, "range": "0.61 eV, 98% of their mean size (0.07 eV without RPBE)", "signs": "agree"}, "clean": {"rev-vdW-DF2": -0.63, "r²SCAN+rVV10": -0.72, "optB88-vdW": -0.68, "RPBE": -0.18}}, "rise_from_the_clean_face_eV": {"rev-vdW-DF2": -0.11, "r²SCAN+rVV10": -0.03, "optB88-vdW": -0.12, "RPBE": -0.02, "range": "0.10 eV, of values near zero (0.09 eV without RPBE)", "signs": "too near zero to tell"}, "in_rev-vdW-DF2": {"bonded": "O to 3 Ru", "bonded_on_the_clean_face": "O to 3 Ru", "bonds_to_the_slab_Å": {"O1–Ru(s)": [2.0, 2.0, 2.01]}, "bader_charge_e": -0.89, "work_function_eV": {"the_layer_alone": 3.68, "with_it": 3.82}, "wavenumbers_cm-1": "372 384 459", "to_the_nearest_spectators_Å": ["O1–H(l) 2.42", "O1–H(l) 2.83", "O1–H(l) 5.25"], "structure_Å": "O1 0.00 0.00 1.08; Ru(s) -1.38 -0.82 -0.12; Ru(s) 1.42 -0.80 -0.09; Ru(s) 0.00 1.64 -0.08; H(l) -1.73 1.08 2.39; H(l) -0.71 -2.07 2.88; H(l) 4.44 -2.44 2.44"}, "notes": ["Some of the clean face's values are from a cell of another width."], "run_times": ["a search for a fragment's layers with the learned potential PET-MAD (226 atoms): 4,389 s on 16 vCPUs (AMD EPYC).", "anneals by molecular dynamics, and relaxations with a learned potential, and not DFT (142 atoms): 111 s on one shared H100.", "relaxations with a learned potential, and not DFT, 2 runs (142 to 143 atoms): 1 to 2 s each on one shared H100.", "rev-vdW-DF2 relaxation of a slab in our DFT code, 9 runs (142 to 143 atoms): 220 to 772 s each on 16 vCPUs (AMD EPYC, Intel Xeon).", "rev-vdW-DF2 single point on a slab in our DFT code, with a search for lower electronic states, 4 runs (142 to 143 atoms): 122 to 1,234 s each on 16 vCPUs (AMD EPYC, Intel Xeon).", "a search for a fragment's poses with the learned potential PET-MAD (101 atoms): 40 s on 16 vCPUs (AMD EPYC).", "a search for a fragment's poses among spectators with the learned potential PET-MAD (143 atoms): 485 s on 16 vCPUs (Intel Xeon).", "r²SCAN+rVV10 single point on a slab in our DFT code, with a search for lower electronic states, 2 runs (142 to 143 atoms): 384 to 435 s each on 16 vCPUs (AMD EPYC).", "optB88-vdW single point on a slab in our DFT code, with a search for lower electronic states, 2 runs (142 to 143 atoms): 110 to 143 s each on 16 vCPUs (AMD EPYC, Intel Xeon).", "RPBE single point on a slab in our DFT code, with a search for lower electronic states, 2 runs (142 to 143 atoms): 135 to 170 s each on 16 vCPUs (AMD EPYC, Intel Xeon).", "rev-vdW-DF2 force constants of an adsorbate by finite differences in our DFT code (143 atoms): 271 s on 16 vCPUs (Intel Xeon)."]}